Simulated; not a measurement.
{"formula": "MgAg14Ga", "space_group": "Amm2", "property": "orbital make-up of the electronic states", "method": {"name": "r²SCAN, with Löwdin's projections of the states", "program": "our DFT code", "known_error": "In our tests on 61 crystals, our DFT code and VASP agreed within 0.05 eV on a centre and 1 point on a share nine times in ten, but another choice of orbitals often changes a share by 10 to 60% of itself, and typically moves a centre by 0.1 eV, or by 0.3 for an early metal's d and 0.7 for a metal's p."}, "notes": ["Our DFT code projects the states on free atoms' orbitals, made orthogonal by Löwdin's method, and our own script averages over energy, so counts and shares are approximate.", "A shell's centre is the mean energy of the middle 80% of its filled states, over all its element's atoms, and its marks are the means around their 10% and 90% points. Its count includes its share of the bonds, so a formally empty shell has one too.", "Energies are from the Fermi level, and states are counted down to −12 eV, or −17 for Ga 4s and Ga 4p. A shell may have gaps between its marks, so its centre is a mean and needn't be a level. Weight in a distant band can pull a mark far out, and the centre too.", "Densities of states are of both spins, and are converged to about 5%, except beside narrow peaks and in dips. Those at the Fermi level are averaged over about 0.1 eV, so beside a steep edge they take in its tail."], "caution": "Some of these results are doubtful; see the notes after them.", "structure": {"cell": {"a": 9.468, "b": 5.85, "c": 9.974}, "sites": [["Mg", "2a", 0, 0, 0], ["Ag", "2b", 0.5, 0, 0.1615], ["Ag", "2b", 0.5, 0, 0.6607], ["Ag", "4c", 0.2481, 0, 0.3307], ["Ag", "4c", 0.2519, 0, 0.8304], ["Ag", "4d", 0, 0.2488, 0.7507], ["Ag", "4e", 0.5, 0.249, 0.4118], ["Ag", "8f", 0.2478, 0.2501, 0.0797], ["Ga", "2a", 0, 0, 0.5031]], "relaxed_in": "r²SCAN", "starting_structure": "a calculated one from the Alexandria database"}, "values": {"filled_shells": {"Ag 4d": {"electrons_per_atom": 9.9, "centre_eV": -4.88, "lower_mark_eV": -6.2, "upper_mark_eV": -3.5}, "Ga 4s": {"electrons_per_atom": 1.5, "centre_eV": -6.34, "lower_mark_eV": -8.6, "upper_mark_eV": -1.4}, "Ga 4p": {"electrons_per_atom": 2.9, "centre_eV": -3.17, "lower_mark_eV": -6.4, "upper_mark_eV": -0.5}}, "states_at_the_fermi_level_per_eV_per_atom": 0.34, "mean_states_per_eV_per_atom_in_ranges_from_the_fermi_level": {"−1.5 to 0 eV": 0.26, "−0.3 to 0 eV": 0.28, "0 to 0.3 eV": 0.29, "0 to 1.5 eV": 0.27}, "shares_at_the_fermi_level_percent": {"Ga 4p": 13, "Ag 4d": 13, "Ga 4s": 2, "the rest": 71}, "states_at_the_fermi_level_per_eV_per_atom_of_its_element": {"Ag 4d": 0.049, "Ga 4s": 0.13, "Ga 4p": 0.71}}, "ground_state": {"method": "r²SCAN", "program": "our DFT code", "energy_above_hull_meV_per_atom": 13, "magnetic_order": "none"}, "notes_on_the_results": {"notes": ["Within 1.5 eV of the Fermi level the density of states, per eV and atom and averaged over about 0.1 eV, is highest (0.34) at the Fermi level. Within 1.5 eV of the Fermi level it is lowest (0.23) at −0.75 eV.", "The rest of the states lies in shells that aren't named, such as most elements' outer s, or in no orbital, as between the atoms. At the Fermi level it is so large that the named shells are a poor description. Most metals' empty p shells aren't projected on, so their neighbours' counts and shares take in part of that weight."]}, "run_times": {"this_property": ["Our DFT code, r²SCAN single point with density of states (16 atoms, 196 k-points, 1,183-point k-mesh for the density of states): 78 s on 16 vCPUs (AMD EPYC)."]}}